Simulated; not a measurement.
{"formula": "Cu2In2SeS3", "space_group": "C2", "property": "surface energy and band edges", "of": {"face": "(0 0 1)", "terminations": ["Cu, with S at 0.51 Å beneath it as cut", "S, with In at 0.74 Å beneath it as cut"]}, "method": {"name": "r²SCAN on a slab, with HSE06 for the band edges that are marked so", "program": "dft", "known_error": "In our tests on ten faces, ionisation energies were on average 0.4 eV off in HSE06 and 0.8 in r²SCAN, and up to 1.1 and 1.7 too low (MgO), and seven faces' affinities 0.3 and 0.4 eV off on average, and up to 0.9 and 1.2; the surface energy is untested."}, "notes": ["The cut breaks 5.7 Cu–S (2.30 Å), 2.8 Cu–Se (2.46 Å) and 2.8 In–S (2.49 Å) bonds per nm², for the two new faces together.", "The slab's two sides differ, so its energy and stress are their means, and any pair of numbers is in the order of the terminations.", "The slab is bare and stoichiometric. A learned potential (PET-OMat) chose its cut and starting positions, from which r²SCAN relaxed it, with its middle held. A reconstruction may have been missed.", "The remaining notes are on the crystal's structure and ground state.", "r²SCAN puts Cu's and Ag's filled d levels too high, so such a compound's gap is typically 0.6 to 1.1 eV too narrow, and can close."], "structure": {"cell": {"a": 12.565, "b": 5.593, "c": 5.586, "beta": 116.28}, "sites": [["Cu", "4c", 0.1324, 0, 0.3984], ["In", "4c", 0.1263, 0.4805, 0.8717], ["Se", "2a", 0, 0.7727, 0], ["S", "2b", 0, 0.2086, 0.5], ["S", "4c", 0.25, 0.7368, 0.7243]], "relaxed_in": "r²SCAN", "starting_structure": "a calculated one from the Open Quantum Materials Database", "slab": {"atoms": 32, "thickness_A": 20.0, "surface_cell": {"a": 5.59, "b": 6.88, "gamma": 114.0}}}, "values": {"mean_surface_energy_J_per_m2": 0.5, "ionisation_energy_eV": [5.22, 5.29], "electron_affinity_eV": [4.93, 5.01], "ionisation_energy_hse06_eV": [5.85, 5.88], "electron_affinity_hse06_eV": [4.76, 4.79], "mean_tensile_surface_stress_averaged_over_directions_N_per_m": -0.1, "outer_atoms_move_out_from_slab_middle_A": [{"Cu": -0.81}, {"S": -0.1}]}, "ground_state": {"method": "r²SCAN", "program": "dft", "energy_above_hull_meV_per_atom": 3, "magnetic_order": "none"}, "run_times": {"this_property": ["The learned potential PET-OMat, first guess at the structure, which DFT may not use (8 atoms): 12 s on 4 vCPUs (AMD EPYC).", "The learned potential PET-OMat, screening and relaxations of candidate slabs, 3 runs (at most 128 atoms): from 54 s (1 face) to 5.6 min (15 faces) on 16 vCPUs (AMD EPYC), summing to 7.5 min.", "r²SCAN single point, 16 runs: from 21 s (16 atoms, 105 k-points) to 4.3 min (64 atoms, 48 k-points, cell with vacuum) on 16 vCPUs (AMD EPYC), summing to 15 min.", "r²SCAN single point, 7 runs: from 37 s (8 atoms, 210 k-points) to 47 s (24 atoms, 9 k-points, cell with vacuum) on 4 vCPUs (AMD EPYC), summing to 4.8 min.", "r²SCAN relaxation in a fixed cell, 8 runs (16 k-points, cell with vacuum): from 28 s (24 atoms, 5 steps) to 43 s (32 atoms, 5 steps) on 16 vCPUs (AMD EPYC), summing to 4.9 min.", "r²SCAN single point with band energies, 4 runs (32 atoms, 30 k-points, bands at 29 k-points, cell with vacuum): 70 to 81 s each on 16 vCPUs (AMD EPYC), summing to 5.0 min.", "r²SCAN single point with band energies, 2 runs (8 atoms, bands at 1 k-point): 17 s (100 k-points) and 19 s (135 k-points) on 4 vCPUs (AMD EPYC).", "HSE06 single point (8 atoms, 100 k-points): 20 s on 16 vCPUs (AMD EPYC).", "HSE06 single point, 4 runs (24 atoms, 9 k-points, cell with vacuum): 8.6 to 9.8 min each on 16 vCPUs (AMD EPYC), summing to 37 min.", "Together these used 19 vCPU-hours.", "These runs were for 5 cuts of its faces together."]}}